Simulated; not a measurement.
{"formula": "In12GeBi3", "space_group": "P4/mmm", "property": "electric field gradients and quadrupole couplings", "method": {"name": "r²SCAN", "program": "dft", "known_error": "In our tests on 74 crystals, 83 quadrupole couplings of various elements lay typically 10% from the measured ones, and within 25% four times in five, though small ones can be far off."}, "notes": ["Spin–orbit coupling is left out, which can move the gradients at and beside In and Bi. In our tests it moved some heavy elements' by next to nothing, and Bi's in Bi₂Se₃ by over half."], "caution": "Some of these results are doubtful; see the notes after them.", "structure": {"cell": {"a": 5.015, "c": 17.321}, "sites": [["In", "1a", 0, 0, 0], ["In", "1b", 0, 0, 0.5], ["In", "2g", 0, 0, 0.2437], ["In", "4i", 0, 0.5, 0.1121], ["In", "4i", 0, 0.5, 0.3708], ["Ge", "1c", 0.5, 0.5, 0], ["Bi", "1d", 0.5, 0.5, 0.5], ["Bi", "2h", 0.5, 0.5, 0.2397]], "relaxed_in": "r²SCAN", "starting_structure": "a calculated one from the Alexandria database"}, "values": {"sites": null}, "ground_state": {"method": "r²SCAN", "program": "dft", "energy_above_hull_meV_per_atom": 106, "magnetic_order": "none"}, "notes_on_the_results": {"notes": ["The gradients are for atoms at rest. Vzz is the tensor's principal value of largest size, in 10²¹ V/m², and η its asymmetry. C_Q is the size of eQVzz/h, for ²⁰⁹Bi, which has spin 9/2 and Q = −422 mb (arXiv:2503.19488). A site's number counts its element's sites in the structure's order. None is given as a value, since a gradient at Bi didn't settle.", "The gradient at Bi1 didn't settle, since its Vzz of about −9.45 changes by 2.91 on a coarser mesh of k-points.", "At Bi2, Vzz = −6.62 along c and η = 0, so ²⁰⁹Bi has C_Q = 67.5 MHz and its highest NQR line at 11.3 MHz.", "By Löwdin's projections, Bi2's p orbital along the axis of Vzz holds 1.02 electrons, and the two across it 0.99 each on average. These counts move charge from anions to cations, so they compare only between sites with like neighbours, and to about 0.03 electron. In our tests an imbalance of under 0.2 electron followed the gradient poorly.", "Vzz at other sites: In1 −3.91, In2 −3.71, In3 −3.40, In4 −2.56, In5 −2.69, Ge −2.78.", "At another element's site that isn't called unsure, a coarser mesh of k-points may change the gradient by up to a quarter, or by 0.04 × 10²¹ V/m² where it is small."]}, "run_times": {"this_property": ["r²SCAN single point with electric field gradients (16 atoms, 486 k-points, 800 eV cutoff): 1.9 min on 16 vCPUs (Intel Xeon).", "r²SCAN single point with electric field gradients (16 atoms, 196 k-points, 800 eV cutoff): 2.6 min on 4 vCPUs (Intel Xeon).", "r²SCAN single point (16 atoms, 486 k-points): 64 s on 16 vCPUs (Intel Xeon).", "Together these used 58 vCPU-minutes."]}}